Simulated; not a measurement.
{"formula": "C7H6N4Zn", "space_group": "C2/c", "property": "point defect", "of": {"defect": "P on N's site", "site": ["N", "8f", 0.1353, 0.0904, 0.1579]}, "method": {"name": "r²SCAN+rVV10 supercell at one k-point, searched from several starting structures in PBEsol, corrected for its size, and set against HSE06's band edges", "program": "VASP 6.6.1, with our DFT code for the band edges and the permittivity, and pydefect 0.10.1 for the correction"}, "notes": ["Charges from +2 to −2 were calculated, in a supercell of 72 atoms whose images lie 9.5 Å apart. There, at one mean-value k-point, away from Γ, VASP relaxed 17 defect structures with PBEsol, and then, with r²SCAN+rVV10, the best at each charge that the defect held. A relaxation stops, often at its first step in the second functional, once it is predicted to gain under 4 meV more in the first or 8 meV in the second, and that gain is counted. One that runs out of steps may have up to 50 meV left. The size correction (after Kumagai and Oba) uses a static permittivity of 2.8 to 3.2 by axis. Of two sites it is on the one that is lowest at a charge of 0, by 0.17 eV in PBEsol. Its other charges were started only there, and on another site its levels may differ.", "An electron that might trap itself beside it wasn't sought. Only the nearest neighbours are listed, so longer bonds may be left out.", "The remaining notes are on the crystal's structure and ground state.", "The gap in r²SCAN+rVV10 is typically 20 to 30% too narrow, by our tests."], "caution": "Some of these results are doubtful; see the notes after them.", "structure": {"cell": {"a": 9.575, "b": 14.187, "c": 7.054, "beta": 118.6}, "sites": [["Zn", "4e", 0, 0.0217, 0.25], ["C", "4e", 0, 0.7179, 0.25], ["C", "8f", 0.1469, 0.3407, 0.8223], ["C", "8f", 0.2166, 0.4009, 0.9999], ["C", "8f", 0.2445, 0.3495, 0.7278], ["N", "8f", 0.1353, 0.0904, 0.1579], ["N", "8f", 0.1538, 0.0582, 0.9901], ["H", "8f", 0.0128, 0.2358, 0.8813], ["H", "8f", 0.1804, 0.4171, 0.12], ["H", "8f", 0.2337, 0.317, 0.5827]], "relaxed_in": "r²SCAN+rVV10", "starting_structure": "a measured one from the Crystallography Open Database"}, "values": {"stable_charges": null, "transition_levels": null, "formation_energy_with_fermi_level_at_valence_band_top_eV": null, "formation_energy_with_fermi_level_in_mid_gap_eV": null}, "ground_state": {"method": "r²SCAN+rVV10", "program": "our DFT code", "energy_above_hull_meV_per_atom": 208, "magnetic_order": "none"}, "notes_on_the_results": {"notes": ["The band edges are HSE06's, by our DFT code, 5.2 eV apart. Aligned by the mean electrostatic potential, HSE06's valence-band top lies 0.42 eV below r²SCAN+rVV10's, and its conduction-band bottom 0.42 eV above r²SCAN+rVV10's, whose gap is 4.35 eV with the supercell's settings. Unless it is said below, a deep level stays put while those edges move, so its depth changes by that edge's shift.", "The defect's levels aren't settled, since at a charge of −1 and −2 the whole cell rearranged. Started from the same rearrangement, the perfect supercell gains nothing that matters in PBEsol, so the rearrangement is the defect's own, and reaches too far for this cell.", "The study goes on without counting those runs of the defect, so none of the numbers below is settled. That leaves no calculated state at a charge of −1 and −2, though one there may be stable. It may lie far lower, so any formation energy below may be far too high, and any charge beyond those that were calculated is a guess. As the Fermi level rises through the gap, the defect's charge goes from +1 to 0. (+1/0) lies 0.08 eV above the valence-band top and 5.11 eV below the conduction-band bottom.", "At a charge of 0, it has 1 N at 1.69 Å and 1 C at 1.72 Å, where N had 1 C at 1.35 Å and 1 N at 1.36 Å, and lies 0.9 Å off the site, and 3 H atoms have moved 0.6 to 0.9 Å off their sites. At a charge of +1, with one unpaired electron and 50% of the atoms' spin on one P and two C, it has 1 N at 1.69 Å and 1 C at 1.71 Å, where N had 1 C at 1.35 Å and 1 N at 1.36 Å, and lies 0.6 Å off the site, and one H atom has moved 0.7 Å away from the defect's site.", "Formation energy, not settled: 2.25 eV with the Fermi level in mid-gap (2.17 eV at the valence-band top and 2.25 eV at the conduction-band bottom), with chemical potentials, counted from the elements at 0 K, of −1.90 eV for P and −0.13 eV for N, in equilibrium with elemental C, solid C₃H₆N₆, solid Zn(NH₂)₂ from the Materials Project, solid NH₃ from the Materials Project and solid Zn₂PN₃ from the Materials Project. By these energies the crystal can't form from H₂ and N₂ at 1000 K and 1 bar (−0.71 eV for H and −1.03 eV for N), so, of the growths that its competing phases allow, the one that needs the least of those gases is taken, whether or not it is the best. These energies put the crystal 208 meV per atom above its competing phases of other formulas, so it is taken as level with them, which narrows the chemical potentials' range or fixes them.", "At a charge of 0, −1 and −2 at least one starting structure didn't settle, or rearranged the whole cell, and is left out. (+1/0) lies inside r²SCAN+rVV10's own valence band, and is in the gap only if it really stays put while that edge moves to HSE06's.", "These further numbers aren't settled. States at a charge of −1 and −2 aren't counted, since the whole cell rearranged. If they are counted, then by r²SCAN+rVV10's own states, at +2, +1, 0, −1 and −2, (0/−1) lies 0.54 eV below the conduction-band bottom, and the uncounted state at a charge of −2 misses being stable by 1.88 eV. A carrier in a wide orbital is counted from its band edge there, and moves with it from r²SCAN to HSE06. The energy of so spread an electron depends on the cell. At its one k-point, the perfect crystal's lowest empty level lies 0.10 eV above the conduction-band bottom."], "on_the_method": {"known_error": "This sort of defect wasn't checked systematically, but donors' levels deeper than 0.1 eV were 0.4 eV from measured ones on average, and anion vacancies' 0.6 eV; formation energies were 0.5 eV off for Schottky and Frenkel pairs, nearly all in halides, and a like calculation of neutral oxygen vacancies was 0.8 eV off."}}, "run_times": {"this_property": ["Our DFT code, r²SCAN single point (36 atoms, 24 k-points): 14 s on 4 vCPUs (AMD EPYC).", "Our DFT code, r²SCAN single point (36 atoms, 96 k-points): 9 s on 16 vCPUs (AMD EPYC).", "Our DFT code, r²SCAN single point with band energies, 2 runs (36 atoms, 24 k-points): 8 s (bands at 28 k-points) and 24 s (bands at 66 k-points) on 16 vCPUs.", "Our DFT code, HSE06 single point with band energies (36 atoms, 16 k-points, bands at 1 k-point): 1.8 min on 16 vCPUs (Intel Xeon).", "Our DFT code, r²SCAN single point with band energies (36 atoms, 54 k-points, bands at 4 k-points): 10 s on 16 vCPUs (Intel Xeon).", "Our DFT code, r²SCAN DFPT Γ-point phonons, permittivity and Born charges with their ground state (36 atoms, 24 k-points, further k-points of its own for the field's response): 1.8 min on 16 vCPUs (Intel Xeon).", "pydefect, finite-size charge corrections, 20 runs: 2 to 3 s each on 4 vCPUs (AMD EPYC), summing to 42 s.", "Its runs, timed or not, include those on the perfect crystal, and any on an element, but not those behind its hull of competing phases."]}}